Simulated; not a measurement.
{"formula": "TlIn2NpCl6", "space_group": "C2/m", "property": "magnetic ground state among collinear orders", "method": {"name": "r²SCAN+U (U = 1 eV on Np)", "program": "dft", "known_error": "Our tests don't give its error for the magnetic order of a compound of Np or Pu, and it can choose the wrong order, or give one to a crystal that really has none."}, "notes": ["The moments are spins alone, and a site's is that within a sphere whose radius is about 0.4 of its atom's shortest bond.", "The values with spin–orbit coupling rest on a further run, with no atom moved and the spins started along c. All the others leave it out. A small change in an actinide's spin doesn't show that the coupling matters little.", "The moments on neptunium are the spins alone, without the orbital moment, which opposes the spin and is usually as large or larger. The real moments on neptunium, and their order, may be quite different, or they may vanish.", "With spin–orbit coupling a gap in r²SCAN+U is usually too narrow, so it needn't be nearer the real one than the gap without."], "caution": "Some of these results are doubtful; see the notes after them.", "values": {"magnetic_order": "ferromagnetic", "kind_of_order_is_decided_in_this_method": false, "net_moment_μB_per_formula_unit": 4.0, "magnetisation_T": 0.13, "site_moments_μB": {"Np": 3.69}, "with_spin_orbit": {"sizes_of_spin_moments_μB": {"Np": 3.56}, "net_spin_moment_μB_per_formula_unit": 3.88}, "without_it_on_the_same_k_points": {"sizes_of_spin_moments_μB": {"Np": 3.69}, "net_spin_moment_μB_per_formula_unit": 4.0}, "list_of_orders": [{"order": "spins opposed in none of the Np–Np pairs at 7.48 Å, none at 7.62 Å and all at 8.23 Å", "energy_meV_per_magnetic_atom": 0.0}, {"order": "spins opposed in none of the Np–Np pairs at 7.48 Å, all at 7.62 Å and none at 8.23 Å", "energy_meV_per_magnetic_atom": 0.0}, {"order": "parallel spins", "energy_meV_per_magnetic_atom": 0}, {"order": "spins opposed in none of the Np–Np pairs at 7.48 Å, all at 7.62 Å and all at 8.23 Å", "energy_meV_per_magnetic_atom": 0.0}, {"order": "spins opposed in all of the Np–Np pairs at 7.48 Å, half at 7.62 Å and half at 8.23 Å", "energy_meV_per_magnetic_atom": 0.1}]}, "structure": {"cell": {"a": 13.271, "b": 7.485, "c": 8.301, "beta": 122.51}, "sites": [["Tl", "2a", 0, 0, 0], ["In", "4i", 0.2466, 0, 0.7012], ["Np", "2d", 0, 0.5, 0.5], ["Cl", "4i", 0.2801, 0, 0.1702], ["Cl", "8j", 0.0874, 0.2505, 0.3599]], "relaxed_in": "r²SCAN+U (U = 1 eV on Np)", "starting_structure": "a calculated one from the Alexandria database"}, "ground_state": {"method": "r²SCAN+U", "program": "dft", "energy_above_hull_meV_per_atom": 65}, "notes_on_the_results": {"notes": ["By their coarse meshes of k-points, the list's energies can be several meV off.", "The magnetic order is undecided, since the lowest states are too close to rank with confidence. One of them has opposed spins and no net moment, and the values are for another. The spins lie 7.5 Å or more apart and hardly couple, so they would be paramagnetic at all but the lowest temperatures.", "This is the lowest state found from five collinear starts. The list's distances and energies, per Np, are from rougher runs with fewer k-points, on the structure relaxed from parallel spins. With the full k-points, and relaxed only where that promised a gain, the best other state lies within 0.1 meV per Np of it.", "The electrons with a U may settle in several states, and this is the lowest that a search found in this cell."]}}